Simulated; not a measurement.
{"formula": "Th2RuIr3Si4", "space_group": "P-4m2", "property": "optical response and colour of a metal", "method": {"name": "r²SCAN", "program": "dft", "known_error": "In our tests on 21 metals, its reflectance near 633 nm missed the measured one by 4 percentage points in the median, but by 19 to 28 in copper, TiN and AuAl₂, and in an earlier test by 38 in VN."}, "notes": ["The spectrum is that of independent particles, without local fields or spin–orbit coupling. The free electrons' damping isn't calculated, but taken as 0.1 eV. The transitions between bands are smeared by 0.1 eV, and their lifetimes, which would smooth peaks and dips, are left out.", "A reflectance is a flat surface's at normal incidence, and the colour is that of its mirror reflection in daylight. They and ε are means over polarisations. The film is free-standing and has that mean ε, and the sunlight is AM1.5G. The sphere is far smaller than the wavelength, and a value for a range is a mean over photon energy.", "The lowest plasmon is taken as the first energy at which ε₁ rises through zero with an ε₂ under 2, or under 5 if that zero is sharp. The strongest peak of energy loss can lie far higher. Over 8 eV ε₁ often grazes zero, so the plasmon can be many eV wide, and another zero could have counted. Its energy hasn't been tested against measurement."], "structure": {"cell": {"a": 4.212, "c": 9.767}, "sites": [["Th", "2g", 0, 0.5, 0.2544], ["Ru", "1a", 0, 0, 0], ["Ir", "1b", 0.5, 0.5, 0], ["Ir", "2g", 0, 0.5, 0.6267], ["Si", "1c", 0.5, 0.5, 0.5], ["Si", "1d", 0, 0, 0.5], ["Si", "2g", 0, 0.5, 0.8757]], "relaxed_in": "r²SCAN", "starting_structure": "a calculated one from the Alexandria database"}, "values": {"unscreened_plasma_energy_of_free_electrons_eV": 3.52, "least_unscreened_plasma_energy_over_polarisations_eV": 1.55, "polarisation_of_plasmon_and_onset": "across c", "lowest_plasmon_eV": 17.67, "interband_onset_eV": null, "reflectance_percent": {"450 nm": 47, "550 nm": 45, "633 nm": 46, "650 nm": 47}, "permittivity_at_633_nm": {"ε1": 7.0, "ε2": 16}, "interband_ε2": {"0.5 eV": 31, "0.75 eV": 26, "1 eV": 28, "1.25 eV": 24, "1.5 eV": 17, "2 eV": 15, "3 eV": 15, "5 eV": 11}, "colour_CIELAB": {"L*": 73, "a*": 0, "b*": -1, "C*": 1}, "sunlight_absorbed_by_an_opaque_piece_percent": 49, "daylight_through_a_10_nm_film_percent": 27, "width_of_hyperbolic_range_eV": 0.0, "absorption_of_a_small_sphere_in_water_um2_per_um3": {"400 to 700 nm": 12, "700 to 1350 nm": 6.4}, "mean_interband_ε2_from_800_to_2500_nm": 25}, "ground_state": {"method": "r²SCAN", "program": "dft", "energy_above_hull_meV_per_atom": 0, "magnetic_order": "none"}, "notes_on_the_results": {"notes": ["The free electrons' plasma energy is 3.52 eV (4.2 across c and 1.5 along c). The plasmon is given for light polarised across c, where the crystal conducts best. That polarisation's ε₁ first rises through zero at 1.44 eV, but with an ε₂ of 10 that is too damped to count as a plasmon. The lowest zero that is sharp, or has little loss, is the plasmon at 17.67 eV.", "Up to 8 eV, the mean ε₂ of the transitions between bands has a local peak of 12 at 5.2 eV. For light polarised across c, the ε₂ of the transitions between bands is already over 1 at 0.3 eV, the lowest energy that is looked at, so no onset is given. A clear window, in which it stays under 1 just above the plasmon, is looked for only where the plasmon lies under 5 eV.", "At 633 nm, depending on the polarisation, it reflects 44% across c and 49% along c, a contrast of 5 points.", "Between 0.5 and 5 eV, a small sphere of it in water absorbs with its most prominent peak at 1.44 eV, where its cross-section for each volume is 10 μm² per μm³ and ε is 0.22 + 9.9i for the polarisation that absorbs most. By 5 eV that cross-section has risen further, to 34. The sphere's plasmon needs ε₁ near −3.5 and a small ε₂.", "From 0.3 eV, the lowest energy that is looked at, to 1.43 eV, ε₁ is negative for one polarisation and positive for another, and that is the widest of several such stretches. But to count as hyperbolic it has to be larger in size than ε₂ in both, and no such range is 0.05 eV wide. Within that stretch it comes nearest at 0.69 eV, where ε is −17 + 26i across c and 24 + 37i along c."]}, "run_times": {"this_property": ["r²SCAN single point with independent-particle optics (10 atoms, 384 k-points, 192-point k-mesh for the optics, 152 bands, k·p interpolation between the k-points): 2.4 min on 4 vCPUs (Intel Xeon)."]}}